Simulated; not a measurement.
{"material": "amorphous Si₀.₈Ba₀.₂O₁.₈ on 4H-SiC", "family": "amorphous insulators on GaN and silicon carbide", "design": {"channel": "4H-SiC", "host": "Si", "guest": "Ba", "share": 0.2, "nitrogen": 0}, "what": "one cell of amorphous Si₀.₈Ba₀.₂O₁.₈", "formula": "Ba8O72Si32", "method": "Quenched from the melt with the learned potential PET-MAD, which also gave the vibrations, and relaxed with its cell in r²SCAN (our DFT code). The gap with vibrations is from one snapshot, so its difference from the gap at rest is noisy. A gap is at Γ. It passes over one filled level for every 20 anions, and up to as many empty ones that are spread over fewer than ten atoms. The optical permittivity is from r²SCAN in VASP.", "check_against_measurements": {"summary": "Barriers for holes were compared with 18 photoemission values from three groups, mostly of simple oxides on GaN. A change of insulator within one group's values was 0.63 eV off, against 1.03 eV for predicting no change, but among the metal oxides alone it was hardly better than predicting no change. Barriers for electrons failed the same check (1.6 eV off, no better than no change), and oxynitrides, the interface's own dipole and the other properties are unchecked.", "properties": {"barrier for holes": {"bar": "missed, with an error in a change of 0.63 eV, where 0.5 was allowed and predicting no change gives 1.03", "least_change_taken_as_resolved": "0.65 eV"}}, "failed": {"barrier for electrons": "an error in a change of 1.63 eV, against a bar of 0.50 and 1.60 for predicting no change"}}, "known_limit": "Against 12 measured cases on GaN and SiC, ten of this method's conduction edges were within about 0.8 eV, as often high as low. MgO's was about 3 eV too low, and that of an oxide of Al and Ti 1.5 eV too high. So a change in the barrier for electrons between insulators was no better than predicting none.", "caveats": ["By our own rule, a cell is partly crystallised if its cations' strongest Bragg peak is over half a perfect crystal's. Glassy ones have 0.15 to 0.4 of it, and some lie between.", "The hybrid's gaps of these glasses can miss those of real films by about 2 eV either way. Silica's is 9.9 eV against a measured 8.9 (Afanas'ev and Stesmans, 2000), and MgO's barriers on GaN are 2.3 eV for holes and 0.1 for electrons, against a measured 1.2 and 2.8 (Supardan and colleagues, 2019)."], "quench_ps": 13.8, "partly_crystallised": false, "density_g_cm3": 3.073, "optical_permittivity_zz": 2.377, "gap_ev": {"r2scan": 4.525, "hse06": 5.53, "dielectric_dependent_pbe0": 7.887, "dielectric_dependent_pbe0_with_vibrations": 7.492}, "cations": {"Ba": {"anions_around": 5.875, "median_bond_angstrom": 2.749}, "Si": {"anions_around": 4.094, "median_bond_angstrom": 1.627}}, "largest_force_left_ev_angstrom": 0.05, "structure_from_learned_potential": {"lattice_angstrom": [[12.002, 0.0, 0.0], [0.0, 12.002, 0.0], [0.0, 0.0, 12.002]], "sites_fractional": [["O", 0.4061, 0.0051, 0.1861], ["O", 0.7998, 0.5264, 0.6688], ["O", 0.8299, 0.8988, 0.2399], ["O", 0.1484, 0.3149, 0.5931], ["Si", 0.3492, 0.9623, 0.8107], ["Si", 0.8712, 0.0768, 0.4899], ["Ba", 0.7223, 0.2064, 0.9955], ["Si", 0.0139, 0.5678, 0.1585], ["O", 0.8881, 0.5984, 0.4884], ["O", 0.309, 0.8633, 0.8948], ["O", 0.3859, 0.413, 0.004], ["Si", 0.318, 0.5716, 0.6958], ["O", 0.4791, 0.8393, 0.303], ["O", 0.8832, 0.1485, 0.8692], ["O", 0.4417, 0.6351, 0.6704], ["Si", 0.8122, 0.8607, 0.3655], ["Ba", 0.3963, 0.9971, 0.4727], ["O", 0.9122, 0.5856, 0.0695], ["O", 0.0872, 0.2486, 0.2088], ["Si", 0.8458, 0.4817, 0.5455], ["O", 0.0469, 0.2293, 0.0129], ["Si", 0.8305, 0.4838, 0.0203], ["O", 0.3581, 0.2755, 0.5077], ["Si", 0.9673, 0.6575, 0.3991], ["O", 0.0999, 0.1606, 0.8099], ["O", 0.6305, 0.596, 0.7856], ["Si", 0.325, 0.7296, 0.8879], ["O", 0.6618, 0.7261, 0.9809], ["O", 0.328, 0.4915, 0.8085], ["O", 0.0296, 0.2933, 0.4087], ["O", 0.6894, 0.8061, 0.3887], ["O", 0.0503, 0.0243, 0.9645], ["O", 0.7055, 0.9821, 0.7688], ["Si", 0.1059, 0.0435, 0.4483], ["O", 0.2901, 0.8149, 0.18], ["O", 0.816, 0.9595, 0.4552], ["O", 0.1228, 0.651, 0.1504], ["O", 0.6749, 0.3826, 0.7884], ["O", 0.8102, 0.5266, 0.8876], ["Si", 0.0062, 0.1461, 0.9107], ["Si", 0.4338, 0.5641, 0.3631], ["Si", 0.4287, 0.3868, 0.5408], ["O", 0.5652, 0.1812, 0.1479], ["Si", 0.5809, 0.9297, 0.736], ["O", 0.9663, 0.5894, 0.283], ["O", 0.1475, 0.4676, 0.4422], ["O", 0.285, 0.1782, 0.6855], ["O", 0.2136, 0.6123, 0.6074], ["Si", 0.6241, 0.8027, 0.0799], ["O", 0.7877, 0.1173, 0.5915], ["Si", 0.3618, 0.3811, 0.879], ["Si", 0.731, 0.5037, 0.7803], ["Si", 0.415, 0.8722, 0.1852], ["O", 0.096, 0.6749, 0.443], ["O", 0.8696, 0.1619, 0.386], ["O", 0.2052, 0.1324, 0.484], ["O", 0.4888, 0.8272, 0.0815], ["Si", 0.9876, 0.2121, 0.3077], ["Ba", 0.1907, 0.0747, 0.1367], ["O", 0.3168, 0.9366, 0.685], ["Si", 0.5278, 0.6796, 0.7615], ["Si", 0.0228, 0.8928, 0.9677], ["O", 0.2967, 0.073, 0.8697], ["Ba", 0.6877, 0.2827, 0.3248], ["O", 0.5882, 0.7964, 0.7217], ["O", 0.1199, 0.8453, 0.053], ["O", 0.9171, 0.781, 0.3902], ["Si", 0.5863, 0.7541, 0.3205], ["O", 0.2768, 0.6839, 0.0054], ["O", 0.8998, 0.2772, 0.2154], ["O", 0.2615, 0.2903, 0.8749], ["Si", 0.232, 0.1773, 0.8101], ["Si", 0.4642, 0.1367, 0.223], ["O", 0.998, 0.0554, 0.5348], ["O", 0.6913, 0.9191, 0.0796], ["Ba", 0.5331, 0.5525, 0.0541], ["O", 0.4711, 0.3185, 0.8197], ["O", 0.3474, 0.2024, 0.2094], ["O", 0.0579, 0.4412, 0.1403], ["Si", 0.9951, 0.3128, 0.1144], ["Ba", 0.2727, 0.391, 0.19], ["Si", 0.5735, 0.3106, 0.7344], ["Ba", 0.813, 0.7659, 0.8507], ["Si", 0.82, 0.9522, 0.116], ["Si", 0.6884, 0.0827, 0.6723], ["O", 0.9008, 0.8756, 0.031], ["O", 0.6295, 0.1872, 0.7323], ["O", 0.8428, 0.079, 0.1088], ["O", 0.535, 0.6518, 0.39], ["Si", 0.0674, 0.3751, 0.5042], ["O", 0.6346, 0.7278, 0.1967], ["O", 0.0564, 0.0855, 0.3277], ["Si", 0.2016, 0.748, 0.0984], ["O", 0.5069, 0.1229, 0.3504], ["O", 0.1675, 0.9276, 0.4563], ["O", 0.5818, 0.0054, 0.6194], ["O", 0.3451, 0.4625, 0.6088], ["Ba", 0.1346, 0.8262, 0.6504], ["O", 0.4233, 0.5418, 0.2342], ["O", 0.7626, 0.4104, 0.4757], ["O", 0.4866, 0.9677, 0.8218], ["O", 0.539, 0.3488, 0.6105], ["Si", 0.2463, 0.2287, 0.5676], ["O", 0.9659, 0.423, 0.5758], ["O", 0.4578, 0.698, 0.8766], ["Si", 0.1969, 0.5886, 0.4755], ["O", 0.0175, 0.8318, 0.8503], ["O", 0.2648, 0.6825, 0.779], ["O", 0.7152, 0.458, 0.0788], ["O", 0.3131, 0.61, 0.4107], ["O", 0.9012, 0.3692, 0.0222], ["O", 0.468, 0.4475, 0.4269]]}, "structure_after_r2scan": {"lattice_angstrom": [[11.603, 0.047, 0.124], [0.047, 12.251, -0.002], [0.124, -0.002, 11.973]], "sites_fractional": [["O", 0.4028, 0.9982, 0.2015], ["O", 0.8008, 0.5379, 0.6712], ["O", 0.8384, 0.9073, 0.2335], ["O", 0.145, 0.3126, 0.5917], ["Si", 0.3463, 0.9619, 0.8104], ["Si", 0.8719, 0.0748, 0.4902], ["Ba", 0.7125, 0.2116, 0.9994], ["Si", 0.0085, 0.5623, 0.1607], ["O", 0.8785, 0.6151, 0.4903], ["O", 0.2918, 0.8662, 0.89], ["O", 0.3847, 0.4127, 0.0072], ["Si", 0.317, 0.5711, 0.699], ["O", 0.475, 0.8265, 0.3051], ["O", 0.8764, 0.1522, 0.8654], ["O", 0.4409, 0.6397, 0.6699], ["Si", 0.8197, 0.8646, 0.3575], ["Ba", 0.4042, 0.9857, 0.4759], ["O", 0.9041, 0.5797, 0.0729], ["O", 0.0873, 0.2486, 0.2069], ["Si", 0.8448, 0.496, 0.5447], ["O", 0.042, 0.2261, 0.013], ["Si", 0.8232, 0.4805, 0.0213], ["O", 0.3578, 0.2847, 0.4999], ["Si", 0.9666, 0.6587, 0.3961], ["O", 0.1002, 0.1642, 0.807], ["O", 0.6215, 0.586, 0.7946], ["Si", 0.314, 0.7356, 0.8854], ["O", 0.6619, 0.7415, 0.9707], ["O", 0.3243, 0.4954, 0.8143], ["O", 0.0279, 0.2989, 0.4073], ["O", 0.6936, 0.8099, 0.3811], ["O", 0.0492, 0.0254, 0.9568], ["O", 0.712, 0.9765, 0.7751], ["Si", 0.1128, 0.046, 0.4476], ["O", 0.2788, 0.8137, 0.1857], ["O", 0.8233, 0.958, 0.4519], ["O", 0.1125, 0.6523, 0.1513], ["O", 0.6868, 0.3772, 0.7766], ["O", 0.8111, 0.5211, 0.8878], ["Si", 0.0022, 0.1469, 0.9083], ["Si", 0.446, 0.56, 0.3633], ["Si", 0.4352, 0.3862, 0.5414], ["O", 0.5639, 0.1727, 0.1532], ["Si", 0.5873, 0.9201, 0.7417], ["O", 0.9601, 0.5799, 0.2878], ["O", 0.163, 0.4628, 0.438], ["O", 0.2947, 0.1849, 0.6838], ["O", 0.2106, 0.6043, 0.6089], ["Si", 0.6218, 0.8097, 0.0756], ["O", 0.7865, 0.1122, 0.5942], ["Si", 0.3606, 0.3847, 0.8812], ["Si", 0.7307, 0.5006, 0.7805], ["Si", 0.408, 0.8679, 0.1921], ["O", 0.0996, 0.6674, 0.4392], ["O", 0.8677, 0.163, 0.3903], ["O", 0.2131, 0.1312, 0.4868], ["O", 0.4806, 0.8265, 0.083], ["Si", 0.9864, 0.2148, 0.3098], ["Ba", 0.1866, 0.0723, 0.1333], ["O", 0.3168, 0.9395, 0.6836], ["Si", 0.5282, 0.6795, 0.7626], ["Si", 0.0196, 0.8972, 0.9611], ["O", 0.3014, 0.0764, 0.8671], ["Ba", 0.681, 0.288, 0.3343], ["O", 0.5999, 0.7893, 0.722], ["O", 0.1094, 0.8475, 0.0545], ["O", 0.9271, 0.7826, 0.3755], ["Si", 0.5929, 0.7504, 0.3145], ["O", 0.2699, 0.6905, 0.0056], ["O", 0.8941, 0.2779, 0.2193], ["O", 0.262, 0.2917, 0.8743], ["Si", 0.2365, 0.1807, 0.8086], ["Si", 0.4622, 0.1292, 0.2326], ["O", 0.0016, 0.0555, 0.5364], ["O", 0.6805, 0.9274, 0.0874], ["Ba", 0.5209, 0.5672, 0.0479], ["O", 0.4751, 0.3268, 0.8193], ["O", 0.3411, 0.1929, 0.2188], ["O", 0.0569, 0.4386, 0.1412], ["Si", 0.992, 0.3113, 0.1151], ["Ba", 0.2765, 0.3814, 0.1991], ["Si", 0.5792, 0.3059, 0.7326], ["Ba", 0.8253, 0.7483, 0.8421], ["Si", 0.8156, 0.9588, 0.1107], ["Si", 0.6895, 0.0771, 0.6823], ["O", 0.8902, 0.8816, 0.0183], ["O", 0.6272, 0.1808, 0.7415], ["O", 0.8429, 0.0824, 0.1031], ["O", 0.5531, 0.6436, 0.382], ["Si", 0.0715, 0.3787, 0.5005], ["O", 0.6402, 0.7302, 0.1876], ["O", 0.0613, 0.0918, 0.3297], ["Si", 0.1907, 0.7507, 0.1013], ["O", 0.5081, 0.1205, 0.359], ["O", 0.1745, 0.9307, 0.4505], ["O", 0.5838, 0.9988, 0.6282], ["O", 0.3559, 0.4622, 0.6168], ["Ba", 0.1361, 0.8243, 0.6442], ["O", 0.4274, 0.5341, 0.2362], ["O", 0.762, 0.4218, 0.4785], ["O", 0.4867, 0.9525, 0.8286], ["O", 0.5458, 0.3345, 0.6059], ["Si", 0.25, 0.2301, 0.566], ["O", 0.9728, 0.4433, 0.568], ["O", 0.4521, 0.7076, 0.8744], ["Si", 0.203, 0.5838, 0.4755], ["O", 0.023, 0.835, 0.8443], ["O", 0.2557, 0.682, 0.779], ["O", 0.6998, 0.4583, 0.0739], ["O", 0.3262, 0.6118, 0.418], ["O", 0.8956, 0.3677, 0.0259], ["O", 0.482, 0.4472, 0.4293]]}, "run_times": ["r²SCAN and HSE06 on the channel's crystal in our DFT code (8 atoms): 8 s on 16 vCPUs (Intel Xeon).", "melt, quench and vibrations of the glass with PET-MAD, 6 runs (112 atoms): 2,638 to 3,218 s each on 4 vCPUs (AMD EPYC).", "r²SCAN relaxation of the glass in our DFT code, 6 runs (112 atoms): 131 to 828 s each on 16 vCPUs (AMD EPYC, Intel Xeon).", "levels of the glass in our DFT code, once with HSE06 and twice with dielectric-dependent PBE0, 6 runs (112 atoms): 359 to 433 s each on 16 vCPUs (AMD EPYC).", "melt and quench of the insulator on the channel with PET-MAD, 10 runs (278 atoms): 1,139 to 3,439 s each on 16 vCPUs (AMD EPYC, Intel Xeon).", "r²SCAN relaxation of the stack in our DFT code, 10 runs (374 atoms): 170 to 473 s each on 16 vCPUs (Intel Xeon)."]}